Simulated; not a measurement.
{"formula": "CoCu2Al7", "space_group": "P4/mnc", "property": "orbital make-up of the electronic states", "method": {"name": "r²SCAN, with Löwdin's projections of the states", "program": "our DFT code", "known_error": "In our tests on 61 crystals, our DFT code and VASP agreed within 0.05 eV on a centre and 1 point on a share nine times in ten, but another choice of orbitals often changes a share by 10 to 60% of itself, and typically moves a centre by 0.1 eV, or by 0.3 for an early metal's d and 0.7 for a metal's p."}, "notes": ["Our DFT code projects the states on free atoms' orbitals, made orthogonal by Löwdin's method, and our own script averages over energy, so counts and shares are approximate.", "A shell's centre is the mean energy of the middle 80% of its filled states, over all its element's atoms, and its marks are the means around their 10% and 90% points. Its count includes its share of the bonds, so a formally empty shell has one too.", "Energies are from the Fermi level, and states are counted down to −12 eV, or −17 for Al 3p. A shell may have gaps between its marks, so its centre is a mean and needn't be a level. Weight in a distant band can pull a mark far out, and the centre too.", "Densities of states are of both spins, and are converged to about 5%, except beside narrow peaks and in dips. Those at the Fermi level are averaged over about 0.1 eV, so beside a steep edge they take in its tail.", "The rest of the states lies in shells that aren't named, such as most elements' outer s, or in no orbital, as between the atoms. Most metals' empty p shells aren't projected on, so their neighbours' counts and shares take in part of that weight.", "The remaining notes are on the crystal's structure and ground state.", "r²SCAN puts the magnetic metals Cr, Fe and Co too low in energy beside many of their compounds, so one that has been made can seem unstable, most of all where that element is among its competing phases."], "structure": {"cell": {"a": 6.254, "c": 14.605}, "sites": [["Co", "4e", 0, 0, 0.2018], ["Cu", "8h", 0.2282, 0.409, 0], ["Al", "4e", 0, 0, 0.3683], ["Al", "8g", 0.3442, 0.8442, 0.25], ["Al", "16i", 0.0867, 0.7042, 0.0999]], "relaxed_in": "r²SCAN", "starting_structure": "a calculated one from the Materials Project"}, "values": {"filled_shells": {"Co 3d": {"electrons_per_atom": 8.1, "centre_eV": -2.34, "lower_mark_eV": -3.7, "upper_mark_eV": -1.2}, "Cu 3d": {"electrons_per_atom": 9.7, "centre_eV": -4.39, "lower_mark_eV": -5.5, "upper_mark_eV": -3.2}, "Al 3p": {"electrons_per_atom": 2.2, "centre_eV": -4.33, "lower_mark_eV": -8.7, "upper_mark_eV": -1.1}}, "states_at_the_fermi_level_per_eV_per_atom": 0.26, "mean_states_per_eV_per_atom_in_ranges_from_the_fermi_level": {"−1.5 to 0 eV": 0.31, "−0.3 to 0 eV": 0.28, "0 to 0.3 eV": 0.21, "0 to 1.5 eV": 0.3}, "shares_at_the_fermi_level_percent": {"Al 3p": 54, "Co 3d": 15, "Cu 3d": 6, "the rest": 25}, "states_at_the_fermi_level_per_eV_per_atom_of_its_element": {"Co 3d": 0.38, "Cu 3d": 0.071, "Al 3p": 0.2}}, "ground_state": {"method": "r²SCAN", "program": "our DFT code", "energy_above_hull_meV_per_atom": 10, "magnetic_order": "none"}, "notes_on_the_results": {"notes": ["Within 1.5 eV of the Fermi level the density of states, per eV and atom and averaged over about 0.1 eV, is highest (0.54) at the lower end of that range. Within 1.5 eV of the Fermi level it is lowest (0.19) at −0.65 eV."]}, "run_times": {"this_property": ["Our DFT code, r²SCAN single point with density of states (40 atoms, 108 k-points, 605-point k-mesh for the density of states): 68 s on 16 vCPUs (AMD EPYC)."]}}